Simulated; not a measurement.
{"series": "On the (110) face of a rutile difluoride, Al(CH₃)₃ hands one CH₃ to a metal atom, and leaves with one of the surface's halogen atoms", "what_changes": "the compound", "about": "These values are gathered from the members' own records, and the series may have further members that aren't given here. A pair of members is compared in the methods that have both. The methods disagree on it if two put it in opposite orders, each by more than any stated margin, and it's otherwise too close to tell if one is within that margin. Signs are counted likewise. A percentage is null where the mean size is within the margin. Agreement between methods doesn't show that they're right.", "quantities": [{"quantity": "the adsorption energy, in eV", "methods_and_checks": ["A model of a step in thermal atomic layer etching. Materials and reagents are varied systematically, so this pair needn't be a known or workable etch. A star marks what is bound to the surface. Each gas is the one written molecule, though some would condense or form dimers, as those of Al and Ga do strongly. Plane-wave PAW DFT on slabs in the DFT code, with no zero-point terms. A learned potential proposed the structures, r²SCAN+rVV10 converged them, and any other method is a single point on those. This sort missed our check against the temperatures at which chlorosilanes begin to exchange Cl for F on fluoride powders, which tests only an order. Over 14 cases, the path's highest point over the free reagent in r²SCAN+rVV10 put 16 of 22 like pairs (73%) in the measured order, where the mark was 75% and chance gives 50%. No other reagent or sort of surface was tested. Si(CH₃)₄, which doesn't react, lay above SiCl₄ on 5 of the 5 fluorides that have both values, where the mark was 5 of 6. No single step's measured barrier was found. RPBE has no dispersion term, so can put a state that dispersion binds, as it does a large adsorbed molecule, far too high. The methods' agreement is therefore also counted without it. A search with twice the effort and another seed led DFT to a highest saddle or a product over 0.1 eV lower in 8 of 28 repeated cases (by up to 1.19 eV), and to another sort of outcome in 3. On bare oxides alone, it found a lower one in 4 of 7. "], "members": [{"member": "MgF₂", "note": "F* + Al(CH₃)₃ → CH₃* + AlF(CH₃)₂. The gas is bound as an adduct, by its Al to the surface's F.", "r²SCAN+rVV10": -1.47, "HSE06-D3(BJ)": -1.41, "rev-vdW-DF2": -1.11, "RPBE": -0.03, "ωB97M-V": -1.4}, {"member": "ZnF₂", "note": "F* + Al(CH₃)₃ → CH₃* + AlF(CH₃)₂. The gas is bound as an adduct, by its Al to the surface's F. Its own record lists a doubt.", "r²SCAN+rVV10": -1.81, "HSE06-D3(BJ)": -1.57, "rev-vdW-DF2": -1.38, "RPBE": -0.08, "ωB97M-V": -1.68}], "agreement": {"margin": 0.03, "all methods but RPBE": {"on_each_member's_sign": {"agree": 2, "disagree": 0}, "on_each_pair's_order": {"agree": 1, "disagree": 0}}, "all methods": {"on_each_member's_sign": {"agree": 1, "disagree": 0, "too_close_to_tell": 1}, "on_each_pair's_order": {"agree": 1, "disagree": 0}}, "HSE06-D3(BJ) against r²SCAN+rVV10": {"on_each_member's_sign": {"agree": 2, "disagree": 0}, "on_each_pair's_order": {"agree": 1, "disagree": 0}, "mean_difference": 0.15, "mean_absolute_difference_as_percent_of_the_mean_size": 9.1, "mean_absolute_difference_in_changes_between_members_as_percent_of_their_mean_size": 52.9}, "rev-vdW-DF2 against r²SCAN+rVV10": {"on_each_member's_sign": {"agree": 2, "disagree": 0}, "on_each_pair's_order": {"agree": 1, "disagree": 0}, "mean_difference": 0.395, "mean_absolute_difference_as_percent_of_the_mean_size": 24.1, "mean_absolute_difference_in_changes_between_members_as_percent_of_their_mean_size": 20.6}, "ωB97M-V against r²SCAN+rVV10": {"on_each_member's_sign": {"agree": 2, "disagree": 0}, "on_each_pair's_order": {"agree": 1, "disagree": 0}, "mean_difference": 0.1, "mean_absolute_difference_as_percent_of_the_mean_size": 6.1, "mean_absolute_difference_in_changes_between_members_as_percent_of_their_mean_size": 17.6}, "RPBE against r²SCAN+rVV10": {"on_each_member's_sign": {"agree": 1, "disagree": 0, "too_close_to_tell": 1}, "on_each_pair's_order": {"agree": 1, "disagree": 0}, "mean_difference": 1.58, "mean_absolute_difference_as_percent_of_the_mean_size": 96.6, "mean_absolute_difference_in_changes_between_members_as_percent_of_their_mean_size": 85.3}}}, {"quantity": "the reaction energy, in eV", "methods_and_checks": ["A model of a step in thermal atomic layer etching. Materials and reagents are varied systematically, so this pair needn't be a known or workable etch. A star marks what is bound to the surface. Each gas is the one written molecule, though some would condense or form dimers, as those of Al and Ga do strongly. Plane-wave PAW DFT on slabs in the DFT code, with no zero-point terms. A learned potential proposed the structures, r²SCAN+rVV10 converged them, and any other method is a single point on those. This sort missed our check against the temperatures at which chlorosilanes begin to exchange Cl for F on fluoride powders, which tests only an order. Over 14 cases, the path's highest point over the free reagent in r²SCAN+rVV10 put 16 of 22 like pairs (73%) in the measured order, where the mark was 75% and chance gives 50%. No other reagent or sort of surface was tested. Si(CH₃)₄, which doesn't react, lay above SiCl₄ on 5 of the 5 fluorides that have both values, where the mark was 5 of 6. No single step's measured barrier was found. RPBE has no dispersion term, so can put a state that dispersion binds, as it does a large adsorbed molecule, far too high. The methods' agreement is therefore also counted without it. A search with twice the effort and another seed led DFT to a highest saddle or a product over 0.1 eV lower in 8 of 28 repeated cases (by up to 1.19 eV), and to another sort of outcome in 3. On bare oxides alone, it found a lower one in 4 of 7. "], "members": [{"member": "MgF₂", "note": "F* + Al(CH₃)₃ → CH₃* + AlF(CH₃)₂. ", "r²SCAN+rVV10": 1.4, "HSE06-D3(BJ)": 1.37, "rev-vdW-DF2": 1.37, "RPBE": 1.51, "ωB97M-V": 1.38}, {"member": "ZnF₂", "note": "F* + Al(CH₃)₃ → CH₃* + AlF(CH₃)₂. The surface after is in the lowest form that was found with the ligand on that atom, and not the path's own. In that form the metal atom has moved by 1.6 Å, and the value includes that. Its own record lists a doubt.", "r²SCAN+rVV10": 0.03, "rev-vdW-DF2": -0.37, "RPBE": -0.65, "HSE06-D3(BJ)": -0.12, "ωB97M-V": -0.01}], "agreement": {"margin": 0.03, "all methods but RPBE": {"on_each_member's_sign": {"agree": 1, "disagree": 0, "too_close_to_tell": 1}, "on_each_pair's_order": {"agree": 1, "disagree": 0}}, "all methods": {"on_each_member's_sign": {"agree": 1, "disagree": 0, "too_close_to_tell": 1}, "on_each_pair's_order": {"agree": 1, "disagree": 0}}, "HSE06-D3(BJ) against r²SCAN+rVV10": {"on_each_member's_sign": {"agree": 1, "disagree": 0, "too_close_to_tell": 1}, "on_each_pair's_order": {"agree": 1, "disagree": 0}, "mean_difference": -0.09, "mean_absolute_difference_as_percent_of_the_mean_size": 12.6, "mean_absolute_difference_in_changes_between_members_as_percent_of_their_mean_size": 8.8}, "rev-vdW-DF2 against r²SCAN+rVV10": {"on_each_member's_sign": {"agree": 1, "disagree": 0, "too_close_to_tell": 1}, "on_each_pair's_order": {"agree": 1, "disagree": 0}, "mean_difference": -0.215, "mean_absolute_difference_as_percent_of_the_mean_size": 30.1, "mean_absolute_difference_in_changes_between_members_as_percent_of_their_mean_size": 27.0}, "ωB97M-V against r²SCAN+rVV10": {"on_each_member's_sign": {"agree": 1, "disagree": 0, "too_close_to_tell": 1}, "on_each_pair's_order": {"agree": 1, "disagree": 0}, "mean_difference": -0.03, "mean_absolute_difference_as_percent_of_the_mean_size": 4.2, "mean_absolute_difference_in_changes_between_members_as_percent_of_their_mean_size": 1.5}, "RPBE against r²SCAN+rVV10": {"on_each_member's_sign": {"agree": 1, "disagree": 0, "too_close_to_tell": 1}, "on_each_pair's_order": {"agree": 1, "disagree": 0}, "mean_difference": -0.285, "mean_absolute_difference_as_percent_of_the_mean_size": 55.2, "mean_absolute_difference_in_changes_between_members_as_percent_of_their_mean_size": 57.7}}}]}